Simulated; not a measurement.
{"formula": "SmRu2B2", "space_group": "Fddd", "property": "Bader charges", "method": {"name": "r²SCAN, with Bader's analysis of the density", "program": "our DFT code", "known_error": "In our tests on ten compounds of lanthanides with 4f in the core, our DFT code's charge on the lanthanide was 0.03 to 0.08 e higher than VASP's, and no other element's differed by more."}, "notes": ["A Bader charge is not an oxidation state: in a salt it's usually smaller, and in an alloy it also counts how the atoms share the space.", "Our own script averages the atoms' charges, and gives any maximum of the density on a bond between two like atoms of a non-metal or metalloid to those atoms.", "Electrons between the atoms, as in an electride, count as an atom's unless the density has a maximum there.", "The remaining notes are on the crystal's structure and ground state.", "Sm is calculated as trivalent, with its 4f electrons held in the core, so their moment and levels are left out. Its PAW file is pslibrary's, regenerated with an added f projector that was set by agreement with VASP."], "values": {"mean_charges_e": {"Sm": 1.66, "Ru": -0.47, "B": -0.35}, "mean_basin_volumes_Å3": {"Sm": 17.9, "Ru": 17.6, "B": 9.9}}, "structure": {"origin_choice": 2, "cell": {"a": 6.549, "b": 9.025, "c": 9.856}, "sites": [["Sm", "8a", 0.125, 0.125, 0.125], ["Ru", "16g", 0.125, 0.125, 0.4876], ["B", "16f", 0.125, 0.4399, 0.125]], "relaxed_in": "r²SCAN", "starting_structure": "a calculated one from the Materials Project"}, "ground_state": {"method": "r²SCAN", "program": "our DFT code", "energy_above_hull_meV_per_atom": 0, "magnetic_order_without_4f_moments": "none"}, "run_times": {"this_property": ["Our DFT code, r²SCAN single point with Bader charges (10 atoms, 9×9×9 k-mesh): 41 s on 4 vCPUs (AMD EPYC)."]}}